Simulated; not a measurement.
{"formula": "Hf2Ti4Ga3N3", "space_group": "C2/c", "property": "Bader charges", "method": {"name": "r²SCAN, with Bader's analysis of the density", "program": "our DFT code", "known_error": "In our tests on over 100 crystals, our DFT code's and VASP's mean charges of an element differed by 0.01 e in the median, and by about 0.3 e at most, in perchlorates, where our DFT code's match a calculation with all the electrons."}, "notes": ["A Bader charge is not an oxidation state: in a salt it's usually smaller, and in an alloy it also counts how the atoms share the space.", "Our own script averages the atoms' charges, and gives any maximum of the density on a bond between two like atoms of a non-metal or metalloid to those atoms.", "Electrons between the atoms, as in an electride, count as an atom's unless the density has a maximum there.", "The values leave out spin–orbit coupling."], "values": {"mean_charges_e": {"Hf": 1.61, "Ti": 1.44, "Ga": -1.06, "N": -1.94}, "mean_basin_volumes_Å3": {"Hf": 13.9, "Ti": 9.7, "Ga": 20.7, "N": 11.5}}, "structure": {"cell": {"a": 9.205, "b": 5.317, "c": 13.669, "beta": 103}, "sites": [["Hf", "8f", 0.0479, 0.0822, 0.8982], ["Ti", "8f", 0.1111, 0.4145, 0.0829], ["Ti", "8f", 0.2234, 0.4181, 0.4171], ["Ga", "4e", 0, 0.5193, 0.25], ["Ga", "8f", 0.1992, 0.1157, 0.2508], ["N", "4c", 0.25, 0.25, 0], ["N", "8f", 0.0831, 0.2491, 0.5]], "relaxed_in": "r²SCAN", "starting_structure": "a calculated one from the Open Quantum Materials Database"}, "ground_state": {"method": "r²SCAN", "program": "our DFT code", "energy_above_hull_meV_per_atom": 7, "magnetic_order": "none"}, "run_times": {"this_property": ["Our DFT code, r²SCAN single point with Bader charges (24 atoms, 300 k-points): 84 s on 16 vCPUs (Intel Xeon)."]}}